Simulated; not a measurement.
{"formula": "BiPdSe", "space_group": "P3m1", "property": "orbital make-up of the electronic states", "method": {"name": "r²SCAN, with Löwdin's projections of the states", "program": "our DFT code", "known_error": "In our tests on 61 crystals, our DFT code and VASP agreed within 0.05 eV on a centre and 1 point on a share nine times in ten, but another choice of orbitals often changes a share by 10 to 60% of itself, and typically moves a centre by 0.1 eV, or by 0.3 for an early metal's d and 0.7 for a metal's p."}, "notes": ["Our DFT code projects the states on free atoms' orbitals, made orthogonal by Löwdin's method, and our own script averages over energy, so counts and shares are approximate.", "A shell's centre is the mean energy of the middle 80% of its filled states, over all its element's atoms, and its marks are the means around their 10% and 90% points. Its count includes its share of the bonds, so a formally empty shell has one too.", "Energies are from the Fermi level, and states are counted down to −12 eV, or −17 for Bi 6s, Bi 6p and Se 4p. A shell may have gaps between its marks, so its centre is a mean and needn't be a level. Weight in a distant band can pull a mark far out, and the centre too.", "Densities of states are of both spins, and are converged to about 5%, except beside narrow peaks and in dips. Those at the Fermi level are averaged over about 0.1 eV, so beside a steep edge they take in its tail.", "The rest of the states lies in shells that aren't named, such as most elements' outer s, or in no orbital, as between the atoms. Most metals' empty p shells aren't projected on, so their neighbours' counts and shares take in part of that weight.", "These states are calculated without spin–orbit coupling, which would split Bi 6p and Se 4p."], "structure": {"cell": {"a": 4.031, "c": 4.923}, "sites": [["Bi", "1a", 0, 0, 0], ["Pd", "1b", "1/3", "2/3", 0.295], ["Se", "1c", "2/3", "1/3", 0.5296]], "relaxed_in": "r²SCAN", "starting_structure": "a calculated one from the Alexandria database"}, "values": {"filled_shells": {"Bi 6s": {"electrons_per_atom": 1.9, "centre_eV": -10.73, "lower_mark_eV": -11.6, "upper_mark_eV": -5.9}, "Bi 6p": {"electrons_per_atom": 2.8, "centre_eV": -2.82, "lower_mark_eV": -6.0, "upper_mark_eV": -0.5}, "Pd 4d": {"electrons_per_atom": 9.2, "centre_eV": -3.0, "lower_mark_eV": -4.7, "upper_mark_eV": -1.4}, "Se 4p": {"electrons_per_atom": 4.5, "centre_eV": -3.11, "lower_mark_eV": -5.1, "upper_mark_eV": -0.5}}, "states_at_the_fermi_level_per_eV_per_atom": 0.41, "mean_states_per_eV_per_atom_in_ranges_from_the_fermi_level": {"−1.5 to 0 eV": 0.72, "−0.3 to 0 eV": 0.55, "0 to 0.3 eV": 0.33, "0 to 1.5 eV": 0.29}, "shares_at_the_fermi_level_percent": {"Se 4p": 43, "Bi 6p": 31, "Pd 4d": 17, "Bi 6s": 3, "the rest": 6}, "states_at_the_fermi_level_per_eV_per_atom_of_its_element": {"Bi 6s": 0.032, "Bi 6p": 0.39, "Pd 4d": 0.21, "Se 4p": 0.54}}, "ground_state": {"method": "r²SCAN", "program": "our DFT code", "energy_above_hull_meV_per_atom": 97, "magnetic_order": "none"}, "notes_on_the_results": {"notes": ["Within 1.5 eV of the Fermi level the density of states, per eV and atom and averaged over about 0.1 eV, is highest (0.92) at the lower end of that range. Within 1.5 eV of the Fermi level it is lowest (0.21) at +1.05 eV.", "The remaining notes are on the crystal's structure and ground state.", "The crystal lies 97 meV per atom above another structure of this formula, one from the Materials Project in space group P2_13."]}, "run_times": {"this_property": ["Our DFT code, r²SCAN single point with density of states (3 atoms, 700 k-points, 4,693-point k-mesh for the density of states): 31 s on 4 vCPUs (Intel Xeon)."]}}